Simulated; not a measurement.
{"formula": "AlP", "space_group": "F-43m", "property": "point defect", "of": {"defect": "Si on P's site"}, "method": {"name": "HSE06 supercell at one k-point, with the atoms relaxed from where r²SCAN left them after a search in PBEsol, and corrected for its size, with r²SCAN's changes of energy in a larger supercell of 128 atoms", "program": "VASP 6.6.1, with our DFT code for the band gap and the permittivities, and pydefect 0.10.1 for the correction", "known_error": "Only two deep acceptors' levels were checked, which were 0.06 and 0.13 eV deeper than measured; it binds localised holes less deeply than our study in r²SCAN, by up to 2 eV in the widest gaps; those tests had no larger supercell and no relaxation in the hybrid."}, "notes": ["Charges from +1 to −1 were calculated, in a supercell of 54 atoms whose images lie 11.6 Å apart. There, at one mean-value k-point, away from Γ, VASP relaxed seven defect structures with PBEsol, and then, with r²SCAN, the best at each charge that the defect held. A relaxation stops, often at its first step in the second functional, once it is predicted to gain under 4 meV more in the first or 8 meV in the second, and that gain is counted. One that runs out of steps may have up to 50 meV left. The size correction (after Kumagai and Oba) uses a static permittivity of 9.5.", "Only the nearest neighbours are listed, so longer bonds may be left out.", "The remaining notes are on the crystal's structure and ground state.", "The gap in r²SCAN is typically 20 to 30% too narrow, by our tests."], "caution": "Some of these results are doubtful; see the notes after them.", "values": {"host_band_gap_eV": 2.29, "stable_charges": [1, 0, -1], "transition_levels": [{"charges": "+1/0", "above_valence_band_eV": 0.23, "below_conduction_band_eV": 2.06}, {"charges": "0/-1", "above_valence_band_eV": 0.8, "below_conduction_band_eV": 1.49}], "capture_of_a_carrier": {"charge_before": 0, "captures": "electron", "zero_phonon_line_eV": 1.49, "relaxation_energy_eV": 0.4, "mean_phonon_energy_meV": 46, "huang_rhys_factor": 8.7, "classical_barrier_to_nonradiative_capture_eV": 0.75, "emission_peak_if_radiative_eV": 1.09, "emission_width_at_300_K_eV": 0.38}}, "structure": {"cell": {"a": 5.479}, "sites": [["Al", "4a", 0, 0, 0], ["P", "4c", 0.25, 0.25, 0.25]], "relaxed_in": "r²SCAN", "starting_structure": "a measured one from the Crystallography Open Database"}, "ground_state": {"method": "r²SCAN", "program": "our DFT code", "energy_above_hull_meV_per_atom": 0, "magnetic_order": "none"}, "notes_on_the_results": {"notes": ["VASP then relaxed the perfect cell and four of the defect's structures in HSE06, on the same lattice. The perfect cell's atoms hardly moved. The valence-band top is the perfect cell's highest level, moved by r²SCAN's step from its k-point to the true top, and the gap of 2.3 eV is HSE06's by our DFT code.", "With r²SCAN, VASP also relaxed the states that are stable or nearly so in a larger supercell, of 128 atoms whose images lie 15.5 Å apart, and corrected them likewise. That changed their energies by +0.12 eV at +1, +0.12 eV at 0 and −0.02 eV at −1. HSE06 wasn't run in that cell, and its energies at those charges are given the same changes. A still larger cell might move a level by up to as much again, either way.", "As the Fermi level rises through the gap, the defect's charge goes from +1 to 0, then −1. (+1/0) lies 0.23 eV above the valence-band top and 2.06 eV below the conduction-band bottom. (0/−1) lies 0.80 eV above the valence-band top and 1.49 eV below the conduction-band bottom.", "Counting from the valence-band top, the study from r²SCAN's energies, in the same gap, has (+1/0) unsettled at 0.29 eV; (0/−1) at 0.93 eV. That study's energy at a charge of 0 isn't plain r²SCAN's, whose self-interaction tends to spread a carrier. The trapped hole's energy is taken from its orbital, as calculated in the same structure without that carrier.", "At a charge of −1, it has 4 Al at 2.37 Å, where P had 4 Al at 2.37 Å. At a charge of 0, with one unpaired electron and 36% of the atoms' spin on one Si, it has 4 Al at 2.40 to 2.49 Å, where P had 4 Al at 2.37 Å. At a charge of +1, it has 4 Al at 2.40 to 2.61 Å, where P had 4 Al at 2.37 Å.", "The defect's own relaxation in HSE06 gained 0.04 eV at +1, 0.01 eV at 0 and 0.00 eV at −1. With self-interaction taken out, the study in r²SCAN traps a hole 0.93 eV from the valence-band top, at a charge of 0. Methods can differ by half an eV or more on such a carrier, even on one structure.", "At a charge of 0 the defect can capture an electron from the conduction-band bottom, which frees 1.49 eV. The atoms then move, by 1.5 amu^½ Å in mass-weighted distance, and give 0.40 eV to phonons, so the emission peaks at 1.09 eV. Of that relaxation, 0.07 eV is the correction for the cell's size, mostly for the ions' polarisation beyond it. The motion and its forces are only those within the cell. By the forces that set off that motion, the phonons' mean energy is 46 meV, and so the Huang–Rhys factor is 8.7. That makes the band 0.32 eV wide at half its height in the cold, and 0.38 eV at 300 K. The two states' parabolas cross 0.75 eV up, which is the classical barrier to capture without light. Any error in HSE06's gap passes into these energies. Stiff modes rule the phonons' mean energy, so the Huang–Rhys factor is a lower bound. In our one test, HSE06 put the emission of C in GaN 0.6 eV too low."]}, "run_times": {"this_property": ["Our DFT code, r²SCAN single point (2 atoms, 6×6×6 k-mesh): 3 s on 4 vCPUs (Intel Xeon).", "Our DFT code, HSE06 single point with band energies (2 atoms, 6×6×6 k-mesh, bands at 2 k-points): 7 s on 16 vCPUs (Intel Xeon).", "Our DFT code, r²SCAN single point with band energies (2 atoms, 432 k-points, bands at 4 k-points): 3 s on 4 vCPUs (Intel Xeon).", "Our DFT code, r²SCAN DFPT Γ-point phonons, permittivity and Born charges with their ground state (2 atoms, 6×6×6 k-mesh, 6×6×6 k-mesh for the density and further k-points of its own for the field's response): 7 s on 4 vCPUs (Intel Xeon).", "pydefect, finite-size charge corrections, 17 runs: 2 to 3 s each on 4 vCPUs, summing to 36 s.", "Its runs, timed or not, include those on the perfect crystal, and the semilocal search for the defect's structures."]}}